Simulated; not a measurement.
{"formula": "AcHgH2F8", "space_group": "P-1", "property": "relaxed structure and formation energy", "method": {"name": "r²SCAN", "program": "dft", "known_error": "On oxides and halides in our tests, it missed measured formation enthalpies by 0.07 eV per atom and volumes by 1% on average."}, "notes": ["DFT took every step of the relaxation. No distortion of lower symmetry was looked for, except any that an order of spins or orbitals brings, so the crystal may be unstable against one.", "The values with spin–orbit coupling rest on a further run, with no atom moved and the spins started along c. All the others leave it out.", "The hull is built from a list of measured and predicted phases of these elements, in the same method. Most of those were relaxed by a learned potential and then loosely by DFT, which in a few left the potential's cell as it was.", "A label such as F1 counts that element's sites, in the structure's order.", "Our list of phases has no other structure of this formula, so none was compared.", "Actinium has no stable isotope, so this crystal is radioactive.", "Its gap is called direct or indirect in the zone of the magnetic cell, which is twice as large as the crystal's primitive cell and folds its bands.", "r²SCAN can choose the wrong magnetic order, or give one to a crystal that really has none."], "caution": "Some of these results are doubtful; see the notes after them.", "structure": {"cell": {"a": 4.28, "b": 4.429, "c": 8.828, "alpha": 91.41, "beta": 85.07, "gamma": 66.65}, "sites": [["Hg", "1a", 0, 0, 0], ["Ac", "1b", 0, 0, 0.5], ["H", "2i", 0.499, 0.5315, 0.7646], ["F", "2i", 0.1752, 0.7853, 0.7707], ["F", "2i", 0.2605, 0.6283, 0.2449], ["F", "2i", 0.2877, 0.2583, -0.049], ["F", "2i", 0.3352, 0.3248, 0.5267]], "relaxed_in": "r²SCAN", "before_relaxation": {"source": "a calculated one from the Alexandria database", "space_group": "P-1", "cell": {"a": 4.431, "b": 4.45, "c": 8.906, "alpha": 89.96, "beta": 88.64, "gamma": 65.6}, "sites": [["Hg", "1a", 0, 0, 0], ["Ac", "1b", 0, 0, 0.5], ["H", "2i", 0.4998, 0.5043, 0.7626], ["F", "2i", 0.2515, 0.7519, 0.7608], ["F", "2i", 0.2695, 0.7241, 0.2422], ["F", "2i", 0.2796, 0.2789, 0.0004], ["F", "2i", 0.3289, 0.3277, 0.504]]}}, "values": {"formation_energy_eV_per_atom": -2.431, "energy_above_hull_meV_per_atom": 89, "cohesive_energy_eV_per_atom": 3.74, "band_gap_eV": 0.8, "gap_is_direct": false, "least_direct_gap_eV": 0.91, "density_g_per_cm3": 6.32, "volume_Å3_per_atom": 12.73, "magnetic_order": "antiferromagnetic", "kind_of_order_is_decided_in_this_method": true, "net_moment_μB_per_formula_unit": 0.0, "formation_energy_with_spin_orbit_eV_per_atom": -2.433, "band_gap_with_spin_orbit_eV": 0.77, "dimensions_of_bonding": 3, "is_polar": false, "nearest_neighbours_Å": {"H–F": 0.99, "Hg–F": 2.02, "Ac–F": 2.42}, "neighbours": {"Hg": "6 F (2 at 2.02, 2 at 2.16 and 2 at 2.79 Å) [HgF₄ square, angles 85 to 95°; 2 more F at 2.88 Å]", "Ac": "10 F at 2.42 to 2.78 Å", "H": "1 F at 0.99 Å, facing 1 F at 1.39 Å (F–H···F 173°)", "F1": "1 H at 1.39 Å (bonded to another atom), 1 Hg at 2.16 Å and 1 Ac at 2.65 Å", "F2": "1 H at 0.99 Å, 1 Ac at 2.64 Å and 1 Hg at 2.79 Å", "F3": "1 Hg at 2.02 Å", "F4": "3 Ac (1 at 2.42, 1 at 2.62 and 1 at 2.78 Å)"}, "lowest_mixture_of_other_formulas": [{"formula": "Ac(HF2)3", "space_group": "Pm-3", "share_of_atoms": 0.556, "formation_energy_eV_per_atom": -2.858, "structure_is_from": "our own calculations"}, {"formula": "HgF4", "space_group": "P2_1/c", "share_of_atoms": 0.208, "formation_energy_eV_per_atom": -1.067, "structure_is_from": "our own calculations"}, {"formula": "HgF2", "space_group": "Fm-3m", "share_of_atoms": 0.125, "formation_energy_eV_per_atom": -1.614, "structure_is_from": "the Materials Project"}, {"formula": "AcF3", "space_group": "P6_3cm", "share_of_atoms": 0.111, "formation_energy_eV_per_atom": -4.577, "structure_is_by_analogy": true}], "energy_above_that_mixture_meV_per_atom": 89}, "notes_on_the_results": {"notes": ["The crystal's relaxation moved far from the starting structure.", "Through its 6 F, Hg shares edges with 2 Ac. Through its 10 F, Ac shares edges with 2 Hg and 6 Ac.", "The formation energy is relative to solid Hg, fcc Ac, H₂ molecules and F₂ molecules.", "At its size, the gap in r²SCAN is typically 20 to 40% too narrow, by our tests, and can be under half the real one."]}, "run_times": {"relaxation_and_ground_state": ["The learned potential PET-MAD, first guess at the structure, which DFT may not use (12 atoms): 14 s on 4 vCPUs (AMD EPYC).", "r²SCAN single point, 4 runs (12 atoms): from 51 s (96 k-points, light settings) to 75 s (60 k-points, spin-polarised) on 4 vCPUs (Intel Xeon), summing to 4.0 min.", "r²SCAN single point, 31 runs (spin-polarised): from 7 s (12 atoms, 96 k-points, light settings) to 57 s (24 atoms, 160 k-points) on 16 vCPUs, summing to 12 min.", "r²SCAN relaxation, unconverged (12 atoms, 288 k-points, spin-polarised, 30 steps): 18 min on 16 vCPUs (Intel Xeon).", "r²SCAN relaxation, 3 runs (12 atoms, spin-polarised): from 1.9 min (288 k-points, 2 steps) to 4.1 min (108 k-points, 13 steps) on 16 vCPUs (Intel Xeon), summing to 8.2 min.", "r²SCAN single point with band energies, 3 runs (24 atoms, spin-polarised): from 32 s (48 k-points, bands at 14 k-points) to 2.7 min (160 k-points, bands at 260 k-points) on 16 vCPUs, summing to 3.9 min.", "r²SCAN+SOC single point with band energies (24 atoms, 48 k-points, bands at 14 k-points): 5.1 min on 16 vCPUs (Intel Xeon).", "Together these used 13 vCPU-hours."]}}